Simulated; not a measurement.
{"formula": "Ag15InSn4", "space_group": "P4/mmm", "property": "relaxed structure and formation energy", "method": {"name": "r²SCAN", "program": "dft", "known_error": "On alloys and other crystals with few anions or none in our tests, it missed measured formation enthalpies by 0.05 eV per atom and volumes by 1.5% on average. Its competing phases and elements may have used any of our builds. Put on one zero, their energies agreed within 0.13 meV per atom in nine of ten, but about one magnetic run in fifty ended in another state."}, "notes": ["A learned potential took the relaxation's first steps, and DFT finished it. No distortion of lower symmetry was looked for, except any that an order of spins or orbitals brings, so the crystal may be unstable against one.", "The values with spin–orbit coupling rest on a further run, with no atom moved. All the others leave it out.", "The hull is built from a list of measured and predicted phases of these elements, in the same method. Most of those were relaxed by a learned potential and then loosely by DFT, which in a few left the potential's cell as it was.", "In our tests the cohesive energies of 22 transition metals missed by 0.4 eV per atom on average, and a compound carries its elements' errors in proportion.", "The states at the Fermi level are averaged over about 0.1 eV.", "A label such as Ag1 counts that element's sites, in the structure's order.", "The formation energy is relative to fcc Ag, tetragonal In and grey Sn.", "Our list of phases has no other structure of this formula, so none was compared.", "r²SCAN puts grey tin, the reference for Sn, about 0.1 eV per atom too far below white tin, the metal (against the real difference in Mehl et al., arXiv:2010.07168). So a metal's formation energy can be about 0.1 eV too high for each Sn atom, as our fit to measured intermetallics also finds, with a wide scatter. That changes its energy above the hull only where elemental Sn is a competing phase."], "values": {"formation_energy_eV_per_atom": 0.028, "energy_above_hull_meV_per_atom": 40, "cohesive_energy_eV_per_atom": 2.9, "band_gap_eV": 0.0, "states_at_fermi_level_per_eV_per_atom": 0.31, "unenhanced_sommerfeld_coefficient_mJ_per_K2_per_mol_of_atoms": 0.73, "density_g_per_cm3": 9.77, "volume_Å3_per_atom": 18.76, "magnetic_order": "none", "formation_energy_with_spin_orbit_eV_per_atom": 0.029, "band_gap_with_spin_orbit_eV": 0.0, "states_at_fermi_level_with_spin_orbit_per_eV_per_atom": 0.31, "dimensions_of_bonding": 3, "is_polar": false, "nearest_neighbours_Å": {"Ag–Ag": 2.96, "Ag–In": 2.96, "Ag–Sn": 2.98}, "neighbours": {"Ag1": "8 Ag at 2.96 Å and 4 In at 2.98 Å [cuboctahedron]", "Ag2, Ag3, Ag4 and Ag6": "8 Ag at 2.98 to 2.99 Å and 4 Sn at 2.98 to 2.99 Å [cuboctahedron]", "Ag5": "8 Ag (2 at 2.96, 4 at 2.98 and 2 at 2.99 Å), 2 In at 2.96 Å and 2 Sn at 2.99 Å [cuboctahedron]", "In": "12 Ag (8 at 2.96 and 4 at 2.98 Å) [cuboctahedron]", "Sn1 and Sn2": "12 Ag at 2.98 to 2.99 Å [cuboctahedron]"}, "lowest_mixture_of_other_formulas": [{"formula": "Ag7In", "space_group": "Fm-3m", "share_of_atoms": 0.4, "formation_energy_eV_per_atom": -0.032, "structure_is_from": "Alexandria"}, {"formula": "Ag", "share_of_atoms": 0.4}, {"formula": "Sn", "share_of_atoms": 0.2}], "energy_above_that_mixture_meV_per_atom": 40}, "structure": {"cell": {"a": 4.216, "c": 21.106}, "sites": [["Ag", "1a", 0, 0, 0], ["Ag", "2e", 0, 0.5, 0.5], ["Ag", "2g", 0, 0, 0.199], ["Ag", "2g", 0, 0, 0.3995], ["Ag", "4i", 0, 0.5, 0.0985], ["Ag", "4i", 0, 0.5, 0.2992], ["In", "1c", 0.5, 0.5, 0], ["Sn", "2h", 0.5, 0.5, 0.199], ["Sn", "2h", 0.5, 0.5, 0.3996]], "relaxed_in": "r²SCAN", "before_relaxation": {"source": "a calculated one from the Alexandria database", "space_group": "P4/mmm", "cell": {"a": 4.249, "c": 21.509}, "sites": [["Ag", "1a", 0, 0, 0], ["Ag", "2e", 0, 0.5, 0.5], ["Ag", "2g", 0, 0, 0.1982], ["Ag", "2g", 0, 0, 0.3995], ["Ag", "4i", 0, 0.5, 0.0987], ["Ag", "4i", 0, 0.5, 0.299], ["In", "1c", 0.5, 0.5, 0], ["Sn", "2h", 0.5, 0.5, 0.1995], ["Sn", "2h", 0.5, 0.5, 0.3992]]}}, "notes_on_the_results": {"notes": ["The relaxed crystal is itself among the listed phases, one from Alexandria.", "No lower state came from starting with parallel or opposed spins."]}, "run_times": {"relaxation_and_ground_state": ["The learned potential PET-MAD, first guess at the structure, which DFT may not use (20 atoms): 16 s on 4 vCPUs (AMD EPYC).", "r²SCAN single point, 3 runs (20 atoms): from 31 s (98 k-points, light settings) to 35 s (100 k-points, light settings) on 4 vCPUs (Intel Xeon), summing to 98 s.", "r²SCAN single point, 9 runs: from 16 s to 45 s (both of those: 20 atoms, 98 k-points, spin-polarised, light settings) on 16 vCPUs (Intel Xeon), summing to 4.4 min.", "r²SCAN relaxation, 2 runs (20 atoms): 18 s (98 k-points, 5 steps) and 43 s (576 k-points, 4 steps) on 16 vCPUs (Intel Xeon).", "r²SCAN single point with band energies (20 atoms, 128 k-points, bands at 77 k-points): 21 s on 16 vCPUs (Intel Xeon).", "r²SCAN single point with density of states (20 atoms, 50 k-points, 400-point k-mesh for the density of states): 18 s on 16 vCPUs (Intel Xeon).", "r²SCAN+SOC single point with density of states (20 atoms, 50 k-points, 400-point k-mesh for the density of states): 53 s on 16 vCPUs (Intel Xeon).", "Together these used 2.0 vCPU-hours."]}}